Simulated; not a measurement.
{"formula": "HfO2", "space_group": "Pbca", "property": "point defect", "of": {"defect": "Ta on Hf's site"}, "method": {"name": "HSE06 supercell at one k-point, with the atoms relaxed from where r²SCAN left them after a search in PBEsol, and corrected for its size, with r²SCAN's changes of energy in a larger supercell of 192 atoms", "program": "VASP 6.6.1, with our DFT code for the band gap and the permittivities, and pydefect 0.10.1 for the correction", "known_error": "Twenty donors' levels were 0.13 eV from measured ones on average, but the eight deeper than 0.1 eV were 0.3 off and the worst 1.2; those tests had no larger supercell and no relaxation in the hybrid."}, "notes": ["Charges from +1 to −1 were calculated, in a supercell of 96 atoms whose images lie 10.5 Å apart. There, at one mean-value k-point, away from Γ, VASP relaxed 20 defect structures with PBEsol, and then, with r²SCAN, the best at each charge that the defect held. A relaxation stops, often at its first step in the second functional, once it is predicted to gain under 4 meV more in the first or 8 meV in the second, and that gain is counted. One that runs out of steps may have up to 50 meV left. The size correction (after Kumagai and Oba) uses a static permittivity of 19 to 23 by axis.", "Where Ta has a partly filled d or f shell, its levels are less sure, since its starting structures and spins are r²SCAN's, and a hybrid too can misplace such a shell.", "Each charge's spin was chosen in PBEsol, at a k-point that splits degenerate levels, so a higher one may be the true one. Only the nearest neighbours are listed, so longer bonds may be left out.", "The remaining notes are on the crystal's structure and ground state.", "The measured crystal that matches it was made under high pressure, and may be only metastable at normal pressure.", "A real form can lie above another if it is made at high pressure or temperature. DFT can also misrank two forms, as r²SCAN puts rutile above anatase, and hcp Co above bcc.", "The gap in r²SCAN is typically 20 to 30% too narrow, by our tests."], "caution": "Some of these results are doubtful; see the notes after them.", "structure": {"cell": {"a": 5.063, "b": 10.012, "c": 5.23}, "sites": [["Hf", "8c", 0.2453, 0.1155, 0.0351], ["O", "8c", 0.0023, 0.0229, 0.7385], ["O", "8c", 0.1275, 0.7102, 0.3742]], "relaxed_in": "r²SCAN", "starting_structure": "a measured one from the Crystallography Open Database"}, "values": {"host_band_gap_eV": 5.97, "stable_charges": [1, 0, -1], "transition_levels": [{"charges": "+1/0", "above_valence_band_eV": 4.63, "below_conduction_band_eV": 1.34}, {"charges": "0/-1", "above_valence_band_eV": 5.15, "below_conduction_band_eV": 0.82}], "capture_of_a_carrier": {"charge_before": 0, "captures": "hole", "zero_phonon_line_eV": 4.63, "relaxation_energy_eV": 0.88, "mean_phonon_energy_meV": 78, "huang_rhys_factor": 11.2, "classical_barrier_to_nonradiative_capture_eV": 4.01, "emission_peak_if_radiative_eV": 3.75, "emission_width_at_300_K_eV": 0.65}}, "ground_state": {"method": "r²SCAN", "program": "our DFT code", "energy_above_hull_meV_per_atom": 15, "magnetic_order": "none"}, "notes_on_the_results": {"notes": ["VASP then relaxed the perfect cell and three of the defect's structures in HSE06, on the same lattice. The perfect cell's atoms moved by up to 0.01 Å, which gained 0.01 eV, and the defect's structures were given the same moves beforehand. The valence-band top is the perfect cell's highest level, moved by r²SCAN's step from its k-point to the true top, and the gap of 6.0 eV is HSE06's by our DFT code. These values leave out spin–orbit coupling, which hardly changes the ground state's gap.", "With r²SCAN, VASP also relaxed the states that are stable or nearly so in a larger supercell, of 192 atoms whose images lie 14.2 Å apart, and corrected them likewise. That changed their energies by 0.00 eV at +1, 0.00 eV at 0 and 0.00 eV at −1. HSE06 wasn't run in that cell, and its energies at those charges are given the same changes.", "As the Fermi level rises through the gap, the defect's charge goes from +1 to 0, then −1. (+1/0) lies 4.63 eV above the valence-band top and 1.34 eV below the conduction-band bottom. (0/−1) lies 5.15 eV above the valence-band top and 0.82 eV below the conduction-band bottom.", "Counting from the valence-band top, the study from r²SCAN's energies, in the same gap, has (+1/0) at 4.66 eV; (0/−1) at 5.05 eV.", "At a charge of +1, it has 7 O at 1.94 to 2.15 Å, where Hf had 7 O at 2.04 to 2.21 Å. At a charge of 0, with one unpaired electron and 87% of the atoms' spin on one Ta, it has 7 O at 2.03 to 2.17 Å, where Hf had 7 O at 2.04 to 2.21 Å. At a charge of −1, with two unpaired electrons and 84% of the atoms' spin on one Ta, it has 7 O at 2.13 to 2.23 Å, where Hf had 7 O at 2.04 to 2.21 Å.", "The defect's own relaxation in HSE06 gained 0.01 eV at +1, 0.01 eV at 0 and 0.02 eV at −1.", "At a charge of 0 the defect can capture a hole from the valence-band top, which frees 4.63 eV. The atoms then move, by 1.4 amu^½ Å in mass-weighted distance, and give 0.88 eV to phonons, so the emission peaks at 3.75 eV. Of that relaxation, 0.34 eV is the correction for the cell's size, mostly for the ions' polarisation beyond it. The motion and its forces are only those within the cell. By the forces that set off that motion, the phonons' mean energy is 78 meV, and so the Huang–Rhys factor is 11. That makes the band 0.62 eV wide at half its height in the cold, and 0.65 eV at 300 K. The two states' parabolas cross 4.0 eV up, which is the classical barrier to capture without light. Any error in HSE06's gap passes into these energies. Stiff modes rule the phonons' mean energy, so the Huang–Rhys factor is a lower bound. In our one test, HSE06 put the emission of C in GaN 0.6 eV too low.", "HSE06 often makes so wide a gap too narrow, by a few tenths of an eV or, in the widest, by over 2 eV, so levels may lie further from one edge or both than is given, and one just inside the true gap may be missed.", "The remaining notes are on the crystal's structure and ground state.", "The crystal lies 15 meV per atom above another structure of this formula, a measured one (COD 1528988) in space group P2_1/c."]}, "run_times": {"this_property": ["Our DFT code, r²SCAN single point (24 atoms, 48 k-points): 27 s on 4 vCPUs (AMD EPYC 7R43).", "Our DFT code, HSE06 single point with band energies (24 atoms, 18 k-points, bands at 8 k-points): 4.3 min on 16 vCPUs (Intel Xeon).", "Our DFT code, r²SCAN single point with band energies (24 atoms, 64 k-points, bands at 4 k-points): 20 s on 4 vCPUs (AMD EPYC).", "Our DFT code, r²SCAN DFPT Γ-point phonons, permittivity and Born charges with their ground state (24 atoms, 48 k-points, further k-points of its own for the field's response): 2.5 min on 4 vCPUs (AMD EPYC 9R05).", "pydefect, finite-size charge corrections, 26 runs: 2 to 4 s each on 4 vCPUs, summing to 75 s.", "Its runs, timed or not, include those on the perfect crystal, and the semilocal search for the defect's structures."]}}